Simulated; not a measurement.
{"formula": "K2AuBi", "space_group": "Cmcm", "property": "Seebeck coefficient against doping and temperature", "of": {"carriers": "holes"}, "method": {"name": "Boltzmann equation at a constant relaxation time, on r²SCAN's bands with spin–orbit coupling and without rVV10", "program": "The DFT code and BoltzTraP2 26.3.1", "known_error": "In our only tests with gaps over 1 eV in r²SCAN, on three oxides and TiCoSb, whose gaps reach 2.2 eV, it fell short of all 14 measured coefficients, typically by a third."}, "notes": ["BoltzTraP2 interpolated the bands from 421 k-points that symmetry leaves distinct, and misses further points near the edges by about 1 meV.", "Each mass is that of one parabolic band with as many holes and the same conductivity or Seebeck coefficient. Those are of the holes alone, and count the undoped crystal's own among them.", "The values without an axis are for grains of all orientations side by side.", "While one sign of carrier conducts, the coefficient depends on how the relaxation time changes with energy, and not on its length. The second set of values has scattering in proportion to the density of states, which in doped crystals missed measurements by more, nearly always falling short, and sometimes had the wrong sign.", "The highest power factor is sought among the dopings of 10¹⁷ to 10²¹ per cm³ that give the coefficient the carriers' own sign, and leave the Fermi level within 0.5 eV of the gap.", "Doping only moves the Fermi level in the static crystal's bands, which is crude at 10²¹ per cm³. Phonon drag and polarons are left out, and whether the crystal can be so doped or so heated isn't calculated.", "The remaining notes are on the crystal's structure and ground state.", "With spin–orbit coupling a gap in r²SCAN+rVV10 is usually too narrow, so it needn't be nearer the real one than the gap without."], "caution": "Some of these results are doubtful; see the notes after them.", "values": {"net_doping_per_cm3": [1e+18, 1e+19, 1e+20, 1e+21], "seebeck_coefficient_microvolt_per_K": {"300 K": [634, 436, 242, 91], "600 K": [724, 526, 330, 146], "900 K": [550, 564, 369, 175]}, "seebeck_coefficient_with_scattering_by_density_of_states_microvolt_per_K": {"300 K": [590, 392, 196, 29], "600 K": [676, 479, 282, 110], "900 K": [-236, 508, 340, 159]}, "seebeck_coefficient_by_axis_microvolt_per_K": {"a": {"300 K": [670, 472, 277, 115], "600 K": [758, 560, 362, 173], "900 K": [475, 592, 398, 202]}, "b": {"300 K": [628, 430, 234, 76], "600 K": [712, 514, 317, 133], "900 K": [675, 555, 358, 166]}, "c": {"300 K": [637, 439, 245, 102], "600 K": [732, 533, 337, 153], "900 K": [469, 568, 374, 178]}}, "conductivity_over_relaxation_time_1e18_per_ohm_m_s": {"300 K": [0.032, 0.32, 3.1, 22], "600 K": [0.022, 0.22, 2.2, 18], "900 K": [0.021, 0.18, 1.7, 15]}, "conductivity_over_relaxation_time_by_axis_1e18_per_ohm_m_s": {"a": {"300 K": [0.005, 0.05, 0.5, 4.8], "600 K": [0.0045, 0.045, 0.45, 4.3], "900 K": [0.0054, 0.041, 0.41, 3.9]}, "b": {"300 K": [0.048, 0.47, 4.5, 29], "600 K": [0.03, 0.3, 2.9, 23], "900 K": [0.025, 0.22, 2.2, 19]}, "c": {"300 K": [0.045, 0.45, 4.3, 32], "600 K": [0.032, 0.32, 3.2, 27], "900 K": [0.033, 0.26, 2.6, 23]}}, "undoped_seebeck_coefficient_microvolt_per_K": {"600 K": -418, "900 K": -330}, "undoped_seebeck_coefficient_with_scattering_by_density_of_states_microvolt_per_K": {"600 K": -892, "900 K": -591}, "undoped_seebeck_coefficient_by_axis_microvolt_per_K": {"a": {"600 K": -668, "900 K": -423}, "b": {"600 K": 189, "900 K": 73}, "c": {"600 K": -576, "900 K": -439}}, "undoped_conductivity_over_relaxation_time_1e18_per_ohm_m_s": {"600 K": 0.00027, "900 K": 0.017}, "undoped_conductivity_over_relaxation_time_by_axis_1e18_per_ohm_m_s": {"a": {"600 K": 0.0001, "900 K": 0.0057}, "b": {"600 K": 0.00018, "900 K": 0.01}, "c": {"600 K": 0.00054, "900 K": 0.034}}, "undoped_carriers_of_each_sign_per_cm3": {"600 K": 3300000000000000.0, "900 K": 2.3e+17}, "fermi_level_below_the_valence_band_top_eV": {"300 K": [-0.14, -0.08, -0.01, 0.08], "600 K": [-0.33, -0.21, -0.09, 0.05], "900 K": [-0.54, -0.37, -0.18, 0.01]}, "conductivity_mass_in_electron_masses": {"300 K": [0.87, 0.87, 0.91, 1.3], "600 K": [1.3, 1.3, 1.3, 1.6], "900 K": [1.6, 1.6, 1.6, 1.8]}, "seebeck_mass_in_electron_masses": {"300 K": [3.0, 3.0, 2.9, 3.2], "600 K": [3.0, 3.0, 3.0, 2.9], "900 K": [2.7, 2.7, 2.7, 2.6]}, "highest_power_factor_over_relaxation_time_1e10_W_per_m_K2_s": {"300 K": 21, "600 K": 40, "900 K": 47}, "doping_at_that_power_factor_per_cm3": {"300 K": 3e+20, "600 K": 7e+20, "900 K": 9e+20}, "seebeck_coefficient_at_that_power_factor_microvolt_per_K": {"300 K": 161, "600 K": 175, "900 K": 188}, "gap_of_these_bands_eV": 1.1}, "structure": {"cell": {"a": 10.576, "b": 7.872, "c": 6.583}, "sites": [["K", "8g", 0.1702, 0.3214, 0.25], ["Au", "4a", 0, 0, 0], ["Bi", "4c", 0, 0.721, 0.25]], "relaxed_in": "r²SCAN+rVV10", "starting_structure": "a calculated one from the Materials Project"}, "ground_state": {"method": "r²SCAN+rVV10", "program": "dft", "energy_above_hull_meV_per_atom": 0, "magnetic_order": "none"}, "notes_on_the_results": {"notes": ["The undoped crystal's own electrons and holes change the coefficient by 10 μV/K or more up to 10¹⁸ per cm³ at 900 K, and the second set's often at heavier doping and lower temperature too. Those values hang on the gap, and on giving electrons and holes the same relaxation time. r²SCAN usually makes a gap too narrow. HSE06 gives these bands a gap of 1.28 eV.", "The bands have a gap of 1.10 eV, against a gap of 1.23 eV without spin–orbit coupling.", "Within 0.3 eV of their top, the valence bands have maxima at a point near k = (0.07, 0.4, 0.38) (4 valleys) and at the zone-boundary point k = (1, 0, 0) (one valley, 0.07 eV lower). Here k is in the reciprocal axes of the conventional cell. Valleys with a barrier of under 15 meV between them count as one.", "The undoped values hang on the gap, and the coefficient above all on the assumption that electrons and holes have the same relaxation time. At 600 K they hold only for a perfect crystal, since a real one's defects can outnumber so few carriers. At 600 K the coefficient can be tens of μV/K off, since the sums count no state over 18 kT from the Fermi level. At 300 K the gap is too wide for the sums to give them.", "The remaining notes are on the crystal's structure and ground state.", "Spin–orbit coupling narrows the gap in r²SCAN+rVV10 little, if at all. In our tests on such compounds of Pb, Bi or Po, that gap was typically 20 to 30% narrower than HSE06's, which may itself be too wide."]}, "run_times": {"this_property": ["r²SCAN single point, 2 runs (8 atoms): 7 s (36 k-points) and 12 s (144 k-points) on 4 vCPUs (AMD EPYC).", "r²SCAN single point with band energies, 2 runs (8 atoms, 36 k-points): 12 s (bands at 30 k-points) and 15 s (bands at 53 k-points) on 4 vCPUs (AMD EPYC).", "r²SCAN+SOC single point with band energies, 4 runs (8 atoms, 36 k-points): from 11 s (bands at 22 k-points) to 46 s (bands at 189 k-points) on 16 vCPUs (AMD EPYC), summing to 1.9 min.", "BoltzTraP2, band interpolation and Boltzmann transport (8 atoms, 8 bands, 421 irreducible k-points): 13 s on 4 vCPUs (AMD EPYC).", "BoltzTraP2, band interpolation and search for valleys (8 atoms, 8 bands, 421 irreducible k-points): 11 s on 4 vCPUs (AMD EPYC).", "Together these used 34 vCPU-minutes."]}}